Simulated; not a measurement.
{"formula": "NiScPa2S5", "space_group": "Cmc2_1", "property": "magnetic ground state among collinear orders", "method": {"name": "r²SCAN", "program": "dft", "known_error": "On compounds of Ce, Yb and the actinides in our tests, it told rightly whether a magnet has a net moment or is an antiferromagnet in 29 of 41, and gave moments to 30 of 43 that have no magnetic order. Its competing phases and elements may have used any of our builds. Put on one zero, their energies agreed within 0.13 meV per atom in nine of ten, but about one magnetic run in fifty ended in another state."}, "notes": ["The moments are spins alone, and a site's is that within a sphere whose radius is about 0.4 of its atom's shortest bond.", "A label such as Pa1 counts that element's sites, in the structure's order.", "The values with spin–orbit coupling rest on a further run, with no atom moved and the spins started along c. All the others leave it out.", "The polarisation is averaged over about 0.1 eV.", "Few compounds of Pa have been made, so a missing competing phase is likelier than usual.", "A partly filled 5f shell has several states in r²SCAN, and a calculation can end in one that is up to 0.1 eV per atom above the lowest, with another gap and another ranking of the magnetic orders. In our tests, r²SCAN's volumes for metals with moments on uranium, plutonium or americium ran from 6% too small to 15% too large.", "DFT can miss strong correlation in the 5f bands of protactinium, so the real states at the Fermi level may be quite different.", "r²SCAN can give a metal moments that are too large, or that the real one lacks, and can choose the wrong order."], "caution": "Some of these results are doubtful; see the notes after them.", "structure": {"cell": {"a": 3.665, "b": 15.814, "c": 11.587}, "sites": [["Ni", "4a", 0, 0.0547, 0], ["Sc", "4a", 0, 0.325, 0.3942], ["Pa", "4a", 0, 0.3803, 0.7174], ["Pa", "4a", 0, 0.3883, 0.0688], ["S", "4a", 0, 0.0051, 0.667], ["S", "4a", 0, 0.1602, 0.3954], ["S", "4a", 0, 0.1895, 0.0517], ["S", "4a", 0, 0.1953, 0.7343], ["S", "4a", 0, 0.4856, 0.4026]], "relaxed_in": "r²SCAN", "starting_structure": "a calculated one from the Alexandria database"}, "values": {"magnetic_order": "ferrimagnetic", "kind_of_order_is_decided_in_this_method": false, "net_moment_μB_per_formula_unit": 0.28, "magnetisation_T": 0.02, "site_moments_μB": {"Pa1": 0.74, "Pa2": -0.54}, "spin_polarisation_at_fermi_level_percent": 16, "with_spin_orbit": {"sizes_of_spin_moments_μB": {"Pa": 0.57}, "net_spin_moment_μB_per_formula_unit": 0.12}, "without_it_on_the_same_k_points": {"sizes_of_spin_moments_μB": {"Pa": {"from": 0.53, "to": 0.74}}, "net_spin_moment_μB_per_formula_unit": 0.29}, "list_of_orders": [{"order": "spins opposed in none of the Pa1–Pa2 pairs at 4.06 Å, all at 4.07 Å, none at 4.93 Å and half at 5.47 Å", "energy_meV_per_magnetic_atom": -5.0}, {"order": "spins opposed in none of the Pa1–Pa2 pairs at 4.06 Å, all at 4.07 Å, all at 4.93 Å and half at 5.47 Å", "energy_meV_per_magnetic_atom": -3.8}, {"order": "the ground state's order (spins opposed in all of the Pa1–Pa2 pairs at 4.06 Å, all at 4.07 Å, all at 4.93 Å and all at 5.47 Å)", "energy_meV_per_magnetic_atom": -2.8}, {"order": "spins opposed in all of the Pa1–Pa2 pairs at 4.06 Å, none at 4.07 Å, none at 4.93 Å and half at 5.47 Å", "energy_meV_per_magnetic_atom": -2.7}, {"order": "parallel spins", "energy_meV_per_magnetic_atom": 0}]}, "ground_state": {"method": "r²SCAN", "program": "dft", "energy_above_hull_meV_per_atom": 24}, "notes_on_the_results": {"notes": ["By their coarse meshes of k-points, the list's energies can be several meV off.", "The moments on protactinium are the spins alone, without the orbital moment, which opposes the spin and is usually as large or larger. The real moments on protactinium, and their order, may be quite different, and in many such metals they vanish.", "The magnetic order is undecided, since the lowest states are too close to rank with confidence. One of them has a net moment of 1.2 μB per formula unit, and the values are for another. Spins are parallel out to 3.67 Å, and opposed in all of the Pa1–Pa2 pairs at 4.04 Å and in all at 4.07 Å. The pairs that S bridges at over 140° are Pa–S–Pa at 5.46 Å (167°) and 5.48 Å (151°), all opposed.", "This is the lowest state found from 14 collinear starts. The list's distances and energies, per Pa, are from rougher runs with fewer k-points, on the structure relaxed from parallel spins. With the two compared states relaxed and with the full k-points, this state lies 3.7 meV per Pa below parallel spins. The order that is lowest in the list ends 0.2 meV per Pa above this one. The list leaves out further states, from −2.6 up.", "Spin–orbit coupling takes the ground state's density of states at the Fermi level from 0.48 to 0.61 per eV per atom."]}}